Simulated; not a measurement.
{"formula": "BaLa2In2S7", "space_group": "Pbam", "property": "relaxed structure and ground state", "method": {"name": "PBE+D3", "program": "dft", "in_general": "The crystal is relaxed with density functional theory in a plane-wave PAW code, using PBE+D3, with spin. That is PBE, a GGA functional, with the D3(BJ) correction for dispersion forces. DFT starts from a learned potential's guess (PET-MAD or PET-OMat) where that lies near the starting structure, and from the starting structure too where the guess goes far. A few collinear magnetic orders are tried wherever a moment survives, and the relaxation keeps the starting symmetry unless such an order lowers it. All this is at 0 K, for perfectly ordered crystals, without zero-point energy, spin–orbit coupling or a Hubbard U."}, "values": {"volume_Å3_per_atom": 24.02, "density_g_per_cm3": 5.01, "formation_energy_eV_per_atom": -1.642, "band_gap_eV": 1.25, "least_direct_gap_eV": 1.25, "magnetic_order": "none"}, "structure": {"cell": {"a": 11.538, "b": 12.319, "c": 4.056}, "sites": [["Ba", "2a", 0, 0, 0], ["La", "4g", 0.1202, 0.3555, 0], ["In", "4h", 0.2088, 0.6226, 0.5], ["S", "2d", 0, 0.5, 0.5], ["S", "4g", 0.1387, 0.7191, 0], ["S", "4h", 0.0824, 0.1944, 0.5], ["S", "4h", 0.2118, 0.9356, 0.5]], "relaxed_in": "PBE+D3", "starting_structure": "a calculated one from the Open Quantum Materials Database", "before_relaxation": {"space_group": "Pbam", "cell": {"a": 11.69, "b": 12.489, "c": 4.09}, "sites": [["Ba", "2a", 0, 0, 0], ["La", "4g", 0.1188, 0.3562, 0], ["In", "4h", 0.2098, 0.622, 0.5], ["S", "2d", 0, 0.5, 0.5], ["S", "4g", 0.1402, 0.7166, 0], ["S", "4h", 0.0841, 0.1959, 0.5], ["S", "4h", 0.2139, 0.9366, 0.5]]}}, "notes_on_the_results": {"notes": ["Relaxed BaLa₂In₂S₇: space group Pbam, 24 atoms in the primitive cell, 24.02 Å³ per atom, 5.01 g/cm³", "Neighbours: Ba has 10 S (4 at 3.27, 4 at 3.28 and 2 at 3.81 Å). La has 8 S at 2.87 to 3.25 Å. In has 5 S at 2.48 to 2.84 Å. S1 has 2 In at 2.84 Å and 4 La at 3.03 Å. S2 has 2 In at 2.49 Å (109° apart), 2 La at 3.13 and 3.25 Å and 1 Ba at 3.81 Å. S3 and S4 have 1 In at 2.48 to 2.57 Å, 2 La at 2.87 to 2.97 Å and 2 Ba at 3.27 to 3.28 Å. The shortest La–In distance is 4.00 Å.", "Formation energy: −1.642 eV per atom, from bcc Ba (space group Im-3m), double hcp La (space group P6_3/mmc), fcc In (space group Fm-3m, not its usual form) and orthorhombic S₈ (space group Fddd).", "Magnetism: no moments survive from a start with parallel spins.", "Band gap (PBE+D3): 1.25 eV, direct, at Γ."]}, "run_times": {"this_calculation": ["The learned potential PET-MAD, first guess at the structure, which DFT may not use (24 atoms): 12 s on 4 vCPUs (AMD EPYC).", "PBE+D3 single point, 2 runs (24 atoms): 31 s (20 k-points, spin-polarised) and 37 s (84 k-points) on 4 vCPUs (Intel Xeon).", "PBE+D3 relaxation (24 atoms, 20 k-points, 7 steps): 25 s on 4 vCPUs (AMD EPYC).", "PBE+D3 single point with band energies (24 atoms, 20 k-points, bands at 54 k-points): 16 s on 16 vCPUs (Intel Xeon).", "PBE+D3 single point with band energies (24 atoms, 20 k-points, bands at 4 k-points): 14 s on 4 vCPUs (Intel Xeon).", "s-dftd3, D3 dispersion energies at several volumes (24 atoms): 1 s on 4 vCPUs (AMD EPYC).", "Together these used 12 vCPU-minutes."]}}